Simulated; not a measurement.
{"formula": "CaCu4S3", "space_group": "Cmcm", "property": "spin–orbit splittings at the band edges", "method": {"name": "r²SCAN with spin–orbit coupling", "program": "dft", "known_error": "In our tests on 11 semiconductors with no atom heavier than tellurium, r²SCAN's split-off energies were typically 5% under the measured ones (in Carrier and Wei, arXiv:cond-mat/0403409), while its gaps are usually too narrow, and its spin splittings have had only one test against measurement (Sakano et al., arXiv:1205.3005)."}, "notes": ["The bands, and so the gap, were made self-consistent with spin–orbit coupling, with no atom moved.", "The crystal has an inversion, which with time reversal keeps every level twofold, so no band's spins are split.", "Coordinates of k are in the reciprocal axes of the conventional cell.", "The remaining notes are on the crystal's structure and ground state.", "r²SCAN puts Cu's and Ag's filled d levels too high, so such a compound's gap is typically 0.6 to 1.1 eV too narrow, and can close."], "values": {"r²SCAN_gap_without_the_coupling_eV": 0.29, "r²SCAN_gap_with_the_coupling_eV": 0.29, "valence_top_at": "Γ", "conduction_bottom_at": "zone-boundary point k = (0, 1, 0)", "valence_spin_splitting_meV": 0, "valence_spin_splitting_coefficient_α_eV_Å": 0, "conduction_spin_splitting_meV": 0, "conduction_spin_splitting_coefficient_α_eV_Å": 0}, "structure": {"cell": {"a": 3.815, "b": 13.619, "c": 10.069}, "sites": [["Ca", "4c", 0, 0.2479, 0.25], ["Cu", "8f", 0, 0.099, 0.5158], ["Cu", "8f", 0, 0.4955, 0.1271], ["S", "4c", 0, 0.9187, 0.25], ["S", "8f", 0, 0.3442, 0.5715]], "relaxed_in": "r²SCAN", "starting_structure": "a guess, made by putting other elements into another crystal's structure, and relaxing or resizing it with learned potentials"}, "ground_state": {"method": "r²SCAN", "program": "dft", "energy_above_hull_meV_per_atom": 82, "magnetic_order": "none"}, "notes_on_the_results": {"notes": ["Without the coupling, neither edge is a threefold level that lies clear of the other bands, so no split-off energy is given."]}, "run_times": {"this_property": ["r²SCAN+SOC single point with band energies (16 atoms, 81 k-points, with a search for the band edges over many further k-points): 18 s on 16 vCPUs (AMD EPYC)."]}}